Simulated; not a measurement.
{"formula": "ScInTe2", "space_group": "R3m", "property": "surface energy and work function", "of": {"face": "(0 1 -1 2)", "terminations": ["Te, with Sc at 0.67 Å, Te at 1.34 Å and In at 1.82 Å beneath it as cut", "In, with Te at 0.48 Å beneath it as cut"]}, "method": {"name": "r²SCAN+rVV10 on a slab", "program": "dft", "known_error": "In our r²SCAN tests, work functions were 0.2 eV too low on average and up to 0.7 (37 faces of 16 crystals), and five elements' mean surface energies within 21% of measurement; compounds' are untested."}, "notes": ["The surface stress is rough: in our test on one face of a metal, it went from 0.8 to 1.9 N/m with the mesh and the thickness.", "The slab's two sides differ, so its energy and stress are their means, and any pair of numbers is in the order of the terminations.", "The slab is bare and stoichiometric. A learned potential (PET-OMat) chose its cut and starting positions, from which r²SCAN+rVV10 relaxed it, with its middle held. A reconstruction may have been missed, and no other thickness was tried.", "The values leave out spin–orbit coupling."], "values": {"mean_surface_energy_J_per_m2": 0.51, "work_function_eV": [4.92, 3.43], "mean_tensile_surface_stress_averaged_over_directions_N_per_m": 0.5, "outer_atoms_move_out_from_slab_middle_A": [{"Te": 0.08}, {"In": 0.06}]}, "structure": {"cell": {"a": 4.157, "c": 24.347}, "sites": [["Sc", "3a", 0, 0, 0], ["In", "3a", 0, 0, 0.1675], ["Te", "3a", 0, 0, 0.4033], ["Te", "3a", 0, 0, 0.5979]], "relaxed_in": "r²SCAN+rVV10", "starting_structure": "a calculated one from the Alexandria database", "slab": {"atoms": 20, "thickness_A": 17.3, "surface_cell": {"a": 4.16, "b": 8.46, "gamma": 90.0}}}, "ground_state": {"method": "r²SCAN+rVV10", "program": "dft", "energy_above_hull_meV_per_atom": 35, "magnetic_order": "none"}, "notes_on_the_results": {"notes": ["The cut breaks 5.7 In–Te (3.37 Å) and 5.7 Sc–Te (2.93 to 2.94 Å) bonds per nm², for the two new faces together.", "Another cut of this face gives 0.52 J/m², as the mean of its two sides.", "The remaining notes are on the crystal's structure and ground state.", "Another structure of this formula, one built by analogy with a form of TlScTe₂, in space group R-3m, lies 14 meV per atom below the crystal."]}, "run_times": {"this_property": ["The learned potential PET-OMat, first guess at the structure, which DFT may not use (4 atoms): 8 s on 4 vCPUs (AMD EPYC).", "The learned potential PET-OMat, screening and relaxations of candidate slabs, 3 runs (at most 112 atoms): from 35 s (1 face) to 96 s (12 faces) on 16 vCPUs (Intel Xeon), summing to 3.0 min.", "r²SCAN+rVV10 relaxation in a fixed cell, 4 runs (cell with vacuum): from 29 s (16 atoms, 45 k-points, 4 steps) to 2.2 min (40 atoms, 27 k-points, 5 steps) on 16 vCPUs (Intel Xeon), summing to 6.2 min.", "r²SCAN+rVV10 single point, 6 runs: from 35 s (16 atoms, 91 k-points, cell with vacuum) to 1.8 min (8 atoms, 988 k-points) on 16 vCPUs, summing to 7.2 min.", "r²SCAN+rVV10 single point, 2 runs (4 atoms, 1,729 k-points): 97 to 98 s each on 4 vCPUs (Intel Xeon).", "r²SCAN+rVV10 single point with band energies, 2 runs (16 atoms, cell with vacuum): 45 s (104 k-points, bands at 26 k-points) and 2.1 min (91 k-points, bands at 32 k-points) on 16 vCPUs (Intel Xeon).", "Together these used 5.3 vCPU-hours.", "These runs were for 4 cuts of its faces together."]}}